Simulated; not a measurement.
{"series": "Guests put into the same voids of amorphous Ru₈₀P₂₀, in which only the guest changes", "guest": "P", "host": "amorphous Ru₈₀P₂₀", "what": "One extra P atom, put in turn into each cell's roomiest void and the roomiest that lies 4.5 Å or more from that, and the lowest way that was found out of the place in which it comes to rest. That can be the site of a host atom, which it has pushed away. These are single hops, often uphill or with neighbours moving too, and not a path across the film.", "method": "Plane-wave PAW DFT in our DFT code, in neutral cells at the host's own lattice, with a Gaussian smearing of 0.1 eV and no vibrational terms. r²SCAN relaxed the atoms to about 0.025 eV/Å, and ran climbing-image elastic bands to 0.06, at the one k-point (¼, ¼, ¼) and without the program's default test that a top has only one unstable direction. Its energies are single points with a search for lower electronic states, on a shifted 2×2×2 mesh, with a smooth cutoff centred on 510 eV, and are extrapolated to no smearing. PBEsol and RPBE have the same structures, scaled to the host's volume in that functional, with no relaxation or search of their own, so a very low barrier can come out negative. They start from r²SCAN's state, or for a foreign guest from V to Ni afresh, with a moment on it.", "search": "The learned potential PET-MAD-S 1.6 let the guest fall, up to six times, to any lower state that it found within 2 Å or behind a barrier under 0.3 eV. It then pulled it in up to 16 directions until it rested in a well 2 Å or more away, and relaxed up to six of those paths. r²SCAN ran up to four of the lowest. From r²SCAN's start, another learned potential then made bands to up to 32 points around the guest, and r²SCAN ran up to three of the lowest. Where r²SCAN met a lower start, both searches proposed again from there, for up to six rounds in all. r²SCAN's lowest band from the last start that moves the guest 1.8 Å or more is given, with any that ends in a well preferred.", "definitions": "The solution energy is the cell's with the guest, less the host's and that of an atom of the guest's element. Where the host relaxed to a lower state once the guest was taken out, that state is the reference (host_settled_by_eV). The barrier is the path's top over its start, and the top over the element is the sum of those two. Any settling of the glass along the path counts in its top and end. An element's reference is its crystal, relaxed in each functional: black P, which swells by over 30% in RPBE. A rate is (kT/h) exp(−barrier/kT), with that prefactor assumed, for a guest that is already at the start. It ignores the hop back, and so is no rate of diffusion. Neighbours lie within 0.45 Å of the sum of the two covalent radii. Charges and volumes are Bader's, and are null where the program warned of unstable basins at or beside the guest, and for Be, whose charges proved erratic. Moments are Hirshfeld's, and in a host that is otherwise no magnet a small one on the cell alone may be an artefact. atoms_near lists those within 3.6 Å of the guest, by their x, y and z from it in Å. band is at the one k-point, and gives each image's distance of the guest from its start in Å, and its energy in eV. Of the other bands, an unfinished one was usually stopped as too high, so its top is no saddle, and one to no well ends under 0.05 eV below its top. band's_warnings are the program's own codes. estimated_change_at_a_relaxed_volume_eV comes from the pressures and the bulk modulus, and isn't included in any value.", "lab_check": "This missed its check. In 16 scored cases in Pd–Cu–Si and Fe–Ni–B glasses, the main method's mean barrier was on average 58% from the measured activation energy of diffusion (as tabulated by Faupel et al., Rev. Mod. Phys., 2003), and too low in all, where our mark was 25%. So these single hops' barriers and rates shouldn't be taken for those of long-range diffusion. Changes between guests in one glass were off by a mean of 0.84 eV, or 95% of their measured size, and 29 of the 45 over 0.3 eV had the right sign. No solution energy was checked.", "known_errors": "Sites differ, so in nitrides and carbides a case's mean solution energy has a standard error of about 0.24 eV (34% of its typical size), and its mean barrier one of 0.23 eV (18%). In other hosts those are 0.16 eV (26%) and 0.18 eV (16%). A missed path leaves a barrier too high, and a missed site leaves a solution energy too high and usually its barrier too low. A settling of the glass that no run exposed counts as binding, and leaves a solution energy too low. The later rounds of the search lowered the first round's top by over 0.1 eV in 161 of 791 voids. In 5% of hops the motion across the top is chiefly the host's, so the barrier of the guest's own step may differ. In 15 cases, a search twice as hard from another seed moved 90 solution energies by a mean of 0.24 eV (31% of their mean size): 22 down and 14 up by over 0.1 eV, and at worst by 2.0. It moved 88 barriers by a mean of 0.29 eV (22% of their mean size): 22 down and 24 up by over 0.1 eV, and at worst by 2.5. It moved those 15 cases' mean barriers by a mean of 0.16 eV (12% of their mean size). Going from the one k-point to the mesh moved 1309 barriers of voids and vacancies by a mean of 0.05 eV (5% of their mean size), and a 3×3×3 mesh then moved 16 voids' barriers by a mean of 0.02 eV (1% of their mean size). VASP's r²SCAN, on the same structures, differed from 23 barriers by a mean of 0.005 eV (0.5% of their mean size). The test of a top's order left 13 voids' barriers unchanged, 12 of them in metallic glasses. Three more, in trial cells of nitrides, gave no comparison, as the repeat found a lower start. No larger cell was tried.", "the_host": {"cells": "3 periodic cells with no surface, chosen from four or five for a low energy and no strong Bragg peak, though so small a cell can be partly ordered or demixed. Learned potentials quenched them from the melt (NEP89, under 1 GPa, at about 2 and 40 K/ps). The learned PET-MAD-S 1.6 annealed each briefly and kept whichever of 500 or more local disturbances, swaps of unlike atoms among them, lowered it, and r²SCAN relaxed it to about zero stress. Such a glass can still settle further, and a deposited film can be more porous, less pure or crystalline.", "atoms_in_a_cell": {"P": 20, "Ru": 80}, "in_r²SCAN_without_spin": {"density_g_cm3": 10.66, "one_cell's_rough_bulk_modulus_GPa": 290, "states_at_the_Fermi_level_per_eV_and_atom": 0.82, "mean_Bader_charges_e": {"P": -0.18, "Ru": 0.04}}}, "over_the_voids": {"solution_energy_eV": {"count": 6, "mean": {"r²SCAN": -0.72, "PBEsol": -0.84, "RPBE": -0.63}, "r²SCAN's_range": [-1.35, -0.03], "r²SCAN's_standard_error": 0.22, "methods'_agreement_beyond_0.05_eV": {"on_each_member's_sign": {"agree": 5, "disagree": 0, "too_close_to_tell": 1}, "on_each_pair's_order": {"agree": 14, "disagree": 0, "too_close_to_tell": 1}}}, "barrier_eV": {"count": 6, "mean": {"PBEsol": 0.71}, "r²SCAN's_range": [0.65, 1.28], "r²SCAN's_standard_error": 0.09, "methods'_agreement_beyond_0.05_eV": {"on_each_member's_sign": {"agree": 6, "disagree": 0}, "on_each_pair's_order": {"agree": 8, "disagree": 3, "too_close_to_tell": 4}}}, "top_over_the_element_eV": {"count": 6, "mean": {"r²SCAN": 0.13, "PBEsol": -0.13, "RPBE": 0.13}, "r²SCAN's_range": [-0.48, 0.64], "r²SCAN's_standard_error": 0.19, "methods'_agreement_beyond_0.05_eV": {"on_each_member's_sign": {"agree": 5, "disagree": 1}, "on_each_pair's_order": {"agree": 13, "disagree": 1, "too_close_to_tell": 1}}}}, "voids": [{"cell": 1, "solution_energy_eV": {"r²SCAN": -0.98, "PBEsol": -1.16, "RPBE": -0.87}, "barrier_eV": {"r²SCAN": 1.28, "PBEsol": 1.35, "RPBE": 1.22}, "top_over_the_element_eV": {"r²SCAN": 0.31, "PBEsol": 0.19, "RPBE": 0.34}, "end_over_start_eV": {"PBEsol": 0.96, "RPBE": 0.81}, "log10_of_the_hop's_rate_per_s": {"100 °C": {"r²SCAN": -4.4, "PBEsol": -5.4, "RPBE": -3.6, "spread": 1.8}, "400 °C": {"r²SCAN": 3.6, "PBEsol": 3.0, "RPBE": 4.0, "spread": 1.0}}, "in_r²SCAN": {"start's_distance_from_the_void_Å": 0.8, "at_the_start": {"neighbours": {"Ru": {"count": 8, "shortest_Å": 2.25, "mean_Å": 2.48}}, "charge_e": -0.09, "volume_Å³": 11.6, "moment_μB": 0.0}, "host_atoms_displaced_over_1_Å_at_the_start": {"P": 1}, "rise_in_the_cell's_pressure_on_insertion_GPa": 2.77, "estimated_change_at_a_relaxed_volume_eV": {"solution_energy": -0.12, "barrier": -0.07}, "at_the_top": {"neighbours": {"Ru": {"count": 6, "shortest_Å": 2.22, "mean_Å": 2.34}}, "charge_e": -0.1, "volume_Å³": 11.9, "moment_μB": 0.0}, "moving_most_across_the_top": "the guest", "at_the_end": {"neighbours": {"Ru": {"count": 7, "shortest_Å": 2.24, "mean_Å": 2.4}}, "charge_e": -0.05, "volume_Å³": 11.2, "moment_μB": 0.0}, "jump_Å": 5.01, "neighbours_left_behind": 8, "other_atoms_that_moved_over_1_Å": ["P 1.1", "P 1.1"], "band": [[0.0, 0.0], [0.1, 0.35], [1.0, 1.05], [1.6, 1.07], [2.2, 1.2], [2.9, 1.29], [3.3], [3.9, 1.33], [4.1, 1.3], [4.5, 1.23], [5.0, 0.82]], "other_bands'_tops_eV": ["1.48", "1.56", "1.69 (unfinished)", "1.88 (unfinished)", "1.98 (unfinished)"], "proposed_paths_that_gave_no_band": 1, "moved_with_spin": false, "rise_in_the_cell's_pressure_from_start_to_top_GPa": 0.78}}, {"cell": 1, "solution_energy_eV": {"r²SCAN": -1.17, "PBEsol": -1.16, "RPBE": -1.0}, "barrier_eV": {"r²SCAN": 0.8, "PBEsol": 0.5, "RPBE": 0.64}, "top_over_the_element_eV": {"r²SCAN": -0.36, "PBEsol": -0.66, "RPBE": -0.36}, "end_over_start_eV": {"r²SCAN": 0.55, "PBEsol": 0.28, "RPBE": 0.41}, "log10_of_the_hop's_rate_per_s": {"100 °C": {"r²SCAN": 2.0, "PBEsol": 6.2, "RPBE": 4.2, "spread": 4.2}, "400 °C": {"r²SCAN": 7.1, "PBEsol": 9.4, "RPBE": 8.3, "spread": 2.3}}, "in_r²SCAN": {"start's_distance_from_the_void_Å": 2.2, "at_the_start": {"neighbours": {"Ru": {"count": 8, "shortest_Å": 2.23, "mean_Å": 2.47}}, "charge_e": -0.07, "volume_Å³": 11.5, "moment_μB": 0.0, "atoms_near": "Ru 2.06 0.62 -0.57; Ru 0.90 0.35 2.06; Ru -0.11 -2.26 -0.30; Ru -1.89 -0.35 -1.28; Ru -1.73 1.43 0.69; Ru -0.25 1.73 -1.67; P -1.54 -1.84 1.39; Ru 1.08 -0.97 -2.54; Ru 0.49 2.78 0.80; Ru -1.68 -0.10 2.90; P -0.72 0.14 -3.43; Ru 0.97 -2.48 2.28; P 3.21 0.70 1.38"}, "host_atoms_displaced_over_1_Å_at_the_start": {}, "rise_in_the_cell's_pressure_on_insertion_GPa": 3.56, "estimated_change_at_a_relaxed_volume_eV": {"solution_energy": -0.19, "barrier": 0.09}, "at_the_top": {"neighbours": {"P": {"count": 1, "shortest_Å": 2.5, "mean_Å": 2.5}, "Ru": {"count": 7, "shortest_Å": 2.24, "mean_Å": 2.38}}, "charge_e": -0.13, "volume_Å³": 11.3, "moment_μB": 0.0, "atoms_near": "Ru 0.71 1.95 -0.84; Ru -1.42 -1.65 -0.58; Ru 1.96 -0.73 -0.99; Ru -0.18 -1.21 2.00; Ru -0.61 1.60 1.67; P 0.72 -2.38 0.24; Ru -2.27 0.74 -0.87; Ru -0.21 -0.05 -2.55; P 1.92 1.95 1.17; P -2.74 -0.33 1.14; Ru 2.51 -1.08 1.64; Ru 0.37 -2.84 -2.16"}, "moving_most_across_the_top": "the guest", "at_the_end": {"neighbours": {"Ru": {"count": 9, "shortest_Å": 2.24, "mean_Å": 2.52}}, "charge_e": -0.09, "volume_Å³": 11.3, "moment_μB": 0.0}, "jump_Å": 2.06, "neighbours_left_behind": 3, "other_atoms_that_moved_over_1_Å": ["Ru 1.1"], "band": [[0.0, 0.0], [0.2, 0.47], [1.0, 0.72], [1.7, 0.8], [1.8, 0.61], [1.9, 0.65], [2.1, 0.46]], "other_bands'_tops_eV": ["0.92", "1.63 (unfinished)", "1.90 (unfinished)", "1.92 (unfinished)", "2.03 (unfinished)"], "moved_with_spin": false, "rise_in_the_cell's_pressure_from_start_to_top_GPa": -0.97}}, {"cell": 2, "doubts": ["Some of these results are doubtful; see the notes after them."], "solution_energy_eV": {"r²SCAN": -0.17, "PBEsol": -0.36, "RPBE": -0.18}, "barrier_eV": {"r²SCAN": 0.65, "PBEsol": 0.65, "RPBE": 0.64}, "top_over_the_element_eV": {"r²SCAN": 0.49, "PBEsol": 0.29, "RPBE": 0.46}, "end_over_start_eV": {"r²SCAN": 0.45, "PBEsol": 0.46, "RPBE": 0.47}, "log10_of_the_hop's_rate_per_s": {"100 °C": {"r²SCAN": 4.1, "PBEsol": 4.1, "RPBE": 4.2, "spread": 0.1}, "400 °C": {"r²SCAN": 8.3, "PBEsol": 8.3, "RPBE": 8.3, "spread": 0.0}}, "in_r²SCAN": {"start's_distance_from_the_void_Å": 1.8, "at_the_start": {"neighbours": {"Ru": {"count": 7, "shortest_Å": 2.19, "mean_Å": 2.4}}, "charge_e": -0.12, "volume_Å³": 12.0, "moment_μB": 0.0, "atoms_near": "Ru 2.16 -0.28 -0.18; Ru 0.25 -1.53 1.66; Ru -2.02 -1.06 -0.18; Ru -1.25 1.56 -1.17; Ru -1.24 0.85 1.80; Ru 0.63 -0.06 -2.49; Ru 1.43 0.78 2.30; P 1.03 2.16 -1.70; P 0.59 -2.31 -1.86; P -1.85 2.78 0.69; Ru 1.90 -2.99 -0.10; Ru 2.50 2.52 0.07"}, "host_atoms_displaced_over_1_Å_at_the_start": {"P": 1}, "rise_in_the_cell's_pressure_on_insertion_GPa": 2.78, "estimated_change_at_a_relaxed_volume_eV": {"solution_energy": -0.11, "barrier": 0.0}, "at_the_top": {"neighbours": {"Ru": {"count": 7, "shortest_Å": 2.22, "mean_Å": 2.45}}, "charge_e": -0.09, "volume_Å³": 12.6, "moment_μB": 0.0, "atoms_near": "Ru 0.01 -2.22 0.08; Ru -1.29 0.60 1.80; Ru 2.09 -0.74 -0.64; Ru -1.37 1.04 -1.62; Ru 1.45 0.52 1.79; Ru -2.08 -1.48 -1.02; P 0.87 1.62 -2.21; Ru 0.31 -0.76 -2.78; P -1.99 2.37 0.11; P 1.10 2.73 1.27; Ru 2.43 2.13 -0.50; P 3.48 0.38 0.79"}, "moving_most_across_the_top": "Ru, 2.2 Å from the guest", "at_the_end": {"neighbours": {"P": {"count": 1, "shortest_Å": 2.54, "mean_Å": 2.54}, "Ru": {"count": 9, "shortest_Å": 2.21, "mean_Å": 2.49}}, "charge_e": -0.04, "volume_Å³": 10.7, "moment_μB": 0.0}, "jump_Å": 4.17, "neighbours_left_behind": 6, "other_atoms_that_moved_over_1_Å": ["P 1.5", "Ru 1.0"], "band": [[0.0, 0.0], [0.4, 0.26], [0.8, 0.66], [0.8], [1.5, 0.53], [2.3, -0.33], [2.5, -0.08], [3.2, 0.42], [3.3, 0.7], [4.0, 0.68], [4.2, 0.63]], "band's_warnings": ["neb_end_point"], "other_bands'_tops_eV": ["0.91", "0.93", "1.19", "1.21 (unfinished)", "1.45 (unfinished)", "2.11 (unfinished)"], "moved_with_spin": false, "rise_in_the_cell's_pressure_from_start_to_top_GPa": 0.01}, "notes_on_the_results": {"doubts": ["Between its ends the band dips 0.3 eV below both, so the barrier isn't that of leaving the lowest state on the way."]}}, {"cell": 2, "doubts": ["Some of these results are doubtful; see the notes after them."], "solution_energy_eV": {"r²SCAN": -0.03, "PBEsol": -0.2, "RPBE": -0.03}, "barrier_eV": {"r²SCAN": 0.66, "PBEsol": 0.52, "RPBE": 0.59}, "top_over_the_element_eV": {"r²SCAN": 0.64, "PBEsol": 0.33, "RPBE": 0.57}, "end_over_start_eV": {"r²SCAN": -0.1, "PBEsol": -0.01, "RPBE": -0.03}, "log10_of_the_hop's_rate_per_s": {"100 °C": {"r²SCAN": 3.9, "PBEsol": 5.8, "RPBE": 4.9, "spread": 1.9}, "400 °C": {"r²SCAN": 8.2, "PBEsol": 9.2, "RPBE": 8.7, "spread": 1.0}}, "in_r²SCAN": {"start's_distance_from_the_void_Å": 0.5, "at_the_start": {"neighbours": {"Ru": {"count": 6, "shortest_Å": 2.19, "mean_Å": 2.35}}, "charge_e": -0.06, "volume_Å³": 11.7, "moment_μB": 0.0, "atoms_near": "Ru -1.90 0.93 -0.55; Ru -0.35 -1.88 1.18; Ru 1.90 0.58 1.14; Ru 1.59 -1.52 -0.78; Ru 0.09 0.05 -2.46; Ru -0.13 2.48 0.80; P 0.71 2.23 -1.43; P -0.51 -2.23 -1.86; P 0.27 1.24 2.72; Ru -2.66 -0.54 1.62; Ru 2.63 0.84 -1.55; Ru -2.40 -2.00 -0.56; Ru 0.99 -0.96 3.24"}, "host_atoms_displaced_over_1_Å_at_the_start": {"P": 1}, "rise_in_the_cell's_pressure_on_insertion_GPa": 2.94, "estimated_change_at_a_relaxed_volume_eV": {"solution_energy": -0.12, "barrier": 0.03}, "at_the_top": {"neighbours": {"Ru": {"count": 8, "shortest_Å": 2.28, "mean_Å": 2.46}}, "charge_e": -0.15, "volume_Å³": 11.9, "moment_μB": 0.0, "atoms_near": "Ru 0.43 1.91 -1.16; Ru 0.14 -2.14 -0.84; Ru -1.07 0.44 1.99; Ru -2.14 -0.88 -0.12; Ru 2.14 -0.16 -0.97; Ru 1.41 -1.31 1.44; P 0.06 2.66 0.88; Ru -1.35 0.37 -2.43; Ru -2.24 1.86 -0.18; Ru -1.14 -2.13 2.11; Ru 2.21 0.96 2.63"}, "moving_most_across_the_top": "P, 2.8 Å from the guest", "at_the_end": {"neighbours": {"Ru": {"count": 8, "shortest_Å": 2.21, "mean_Å": 2.46}}, "charge_e": -0.11, "volume_Å³": 12.0, "moment_μB": 0.0}, "jump_Å": 1.87, "neighbours_left_behind": 2, "other_atoms_that_moved_over_1_Å": ["P 3.1"], "band": [[0.0, 0.0], [0.9, 0.53], [1.5, 0.48], [1.7, 0.33], [1.8, 0.45], [1.8, 0.56], [1.9, 0.68], [2.0, 0.56], [2.0, 0.3], [2.0, 0.07], [1.9, -0.1]], "other_bands'_tops_eV": ["0.98 (unfinished)", "0.98 (unfinished)", "1.02 (unfinished)", "1.17 (unfinished)", "1.33 (unfinished)"], "moved_with_spin": false, "rise_in_the_cell's_pressure_from_start_to_top_GPa": -0.36}, "notes_on_the_results": {"doubts": ["The motion across the top is chiefly that of other atoms, so the barrier of the hopping atom's own step may differ."]}}, {"cell": 3, "solution_energy_eV": {"r²SCAN": -0.65, "PBEsol": -0.59, "RPBE": -0.49}, "barrier_eV": {"r²SCAN": 0.83, "PBEsol": 0.26, "RPBE": 0.64}, "top_over_the_element_eV": {"r²SCAN": 0.19, "PBEsol": -0.32, "RPBE": 0.15}, "end_over_start_eV": {"r²SCAN": 0.24, "PBEsol": -0.16, "RPBE": 0.1}, "log10_of_the_hop's_rate_per_s": {"100 °C": {"r²SCAN": 1.7, "PBEsol": 9.3, "RPBE": 4.2, "spread": 7.6}, "400 °C": {"r²SCAN": 6.9, "PBEsol": 11.2, "RPBE": 8.3, "spread": 4.3}}, "in_r²SCAN": {"start's_distance_from_the_void_Å": 2.0, "at_the_start": {"neighbours": {"Ru": {"count": 6, "shortest_Å": 2.19, "mean_Å": 2.32}}, "charge_e": -0.04, "volume_Å³": 12.0, "moment_μB": 0.0}, "host_atoms_displaced_over_1_Å_at_the_start": {"Ru": 1}, "rise_in_the_cell's_pressure_on_insertion_GPa": 3.55, "estimated_change_at_a_relaxed_volume_eV": {"solution_energy": -0.18, "barrier": 0.16}, "at_the_top": {"neighbours": {"P": {"count": 1, "shortest_Å": 2.58, "mean_Å": 2.58}, "Ru": {"count": 8, "shortest_Å": 2.31, "mean_Å": 2.45}}, "charge_e": -0.16, "volume_Å³": 11.4, "moment_μB": 0.0, "atoms_near": "Ru 0.16 -2.02 -1.10; Ru 2.27 -0.43 -0.24; Ru -1.97 -0.38 1.23; Ru 0.45 -1.71 1.60; Ru -1.12 1.25 -1.76; Ru 1.14 2.10 -0.58; Ru 0.22 1.54 1.95; P -1.10 2.32 0.29; Ru 1.13 0.07 -2.57; P -1.44 -2.59 0.48; P 2.48 1.20 1.41; Ru -2.61 -1.25 -1.37; P -1.01 -0.80 -2.99; Ru -3.24 1.42 0.01"}, "moving_most_across_the_top": "Ru, 2.4 Å from the guest", "at_the_end": {"neighbours": {"Ru": {"count": 6, "shortest_Å": 2.24, "mean_Å": 2.35}}, "charge_e": -0.06, "volume_Å³": 12.2, "moment_μB": 0.0}, "jump_Å": 2.84, "neighbours_left_behind": 4, "other_atoms_that_moved_over_1_Å": ["Ru 1.6", "Ru 1.2", "P 1.1"], "band": [[0.0, 0.0], [0.9, 0.63], [1.6, 0.59], [1.7, 0.63], [1.6, 0.67], [1.6, 0.72], [1.7, 0.75], [1.9, 0.8], [2.2, 0.65], [2.7, 0.24], [2.8, 0.16]], "other_bands'_tops_eV": ["0.82", "0.95 (unfinished)", "0.96 (unfinished)", "1.32 (unfinished)"], "proposed_paths_that_gave_no_band": 1, "moved_with_spin": false, "rise_in_the_cell's_pressure_from_start_to_top_GPa": -2.15}}, {"cell": 3, "solution_energy_eV": {"r²SCAN": -1.35, "PBEsol": -1.58, "RPBE": -1.2}, "barrier_eV": {"r²SCAN": 0.87, "PBEsol": 0.98, "RPBE": 0.83}, "top_over_the_element_eV": {"r²SCAN": -0.48, "PBEsol": -0.59, "RPBE": -0.36}, "end_over_start_eV": {"r²SCAN": -0.06, "PBEsol": 0.13, "RPBE": -0.01}, "log10_of_the_hop's_rate_per_s": {"100 °C": {"r²SCAN": 1.1, "PBEsol": -0.4, "RPBE": 1.6, "spread": 2.0}, "400 °C": {"r²SCAN": 6.6, "PBEsol": 5.8, "RPBE": 6.9, "spread": 1.1}}, "host_settled_by_eV": {"r²SCAN": 0.19}, "in_r²SCAN": {"start's_distance_from_the_void_Å": 0.4, "at_the_start": {"neighbours": {"Ru": {"count": 8, "shortest_Å": 2.22, "mean_Å": 2.45}}, "charge_e": -0.04, "volume_Å³": 11.3, "moment_μB": 0.0, "atoms_near": "Ru 0.54 1.35 1.68; Ru -0.24 0.75 -2.12; Ru 2.30 -0.17 0.36; Ru 0.31 -2.32 0.24; Ru -2.04 -0.98 -0.64; Ru -1.36 -0.82 1.87; Ru 1.39 -1.37 -1.95; P 2.11 1.11 -1.57; Ru -0.79 2.75 -0.17; P -2.64 1.23 -0.24; P -0.83 -2.16 -2.09; P 0.56 -2.36 2.54"}, "host_atoms_displaced_over_1_Å_at_the_start": {"P": 2, "Ru": 1}, "rise_in_the_cell's_pressure_on_insertion_GPa": 1.98, "estimated_change_at_a_relaxed_volume_eV": {"solution_energy": -0.04, "barrier": -0.03}, "at_the_top": {"neighbours": {"Ru": {"count": 6, "shortest_Å": 2.23, "mean_Å": 2.4}}, "charge_e": -0.04, "volume_Å³": 12.7, "moment_μB": 0.0, "atoms_near": "Ru 1.31 0.67 1.67; Ru -1.41 -1.64 -0.63; Ru 0.43 0.30 -2.21; Ru 0.05 2.28 -0.17; Ru -0.59 -1.48 1.84; P -2.32 0.26 -1.50; Ru 2.75 -0.89 0.27; P 2.75 0.53 -1.57; Ru 1.01 -3.09 0.18; Ru -2.16 2.09 1.53; Ru 1.94 -1.95 -2.00; Ru -0.72 0.68 3.29; P -0.27 -2.74 -2.17; Ru -1.63 2.26 -2.24"}, "moving_most_across_the_top": "the guest", "at_the_end": {"neighbours": {"Ru": {"count": 8, "shortest_Å": 2.28, "mean_Å": 2.46}}, "charge_e": -0.22, "volume_Å³": 12.3, "moment_μB": 0.0}, "jump_Å": 2.07, "neighbours_left_behind": 3, "other_atoms_that_moved_over_1_Å": ["P 1.5"], "band": [[0.0, 0.0], [0.1, 0.21], [0.1, 0.64], [0.2, 0.61], [0.9], [1.9, 0.09], [2.1, -0.1]], "other_bands'_tops_eV": ["1.71", "1.60 (unfinished)", "1.98 (unfinished)", "2.02 (unfinished)", "1.32 (unfinished)"], "moved_with_spin": false, "rise_in_the_cell's_pressure_from_start_to_top_GPa": 0.48}}], "run_times": ["a search for paths on the learned potential PET-MAD-S 1.6 (101 atoms): 4,054 s on 16 vCPUs (Intel Xeon).", "r²SCAN relaxations and elastic bands in our DFT code, for a guest in a void, 16 runs (101 atoms): 37 to 122 s each on one H100.", "searches for saddles and their ends with a learned potential, and not DFT, 7 runs (101 atoms): 41 to 108 s each on one shared H100.", "a search for paths on the learned potential PET-MAD-S 1.6, 3 runs (101 atoms): 1,569 to 5,294 s each on 4 vCPUs (AMD EPYC, Intel Xeon).", "searches for lower electronic states, and single points in r²SCAN, PBEsol and RPBE, in our DFT code, 8 runs (100 to 101 atoms): 32 to 91 s each on one H100.", "r²SCAN relaxation of an element's crystal in our DFT code (4 atoms): 27 s on 8 vCPUs (AMD EPYC).", "PBEsol relaxation of an element's crystal in our DFT code (4 atoms): 21 s on 8 vCPUs (AMD EPYC).", "RPBE relaxation of an element's crystal in our DFT code (4 atoms): 36 s on 8 vCPUs (AMD EPYC).", "searches for lower electronic states, and single points in r²SCAN, PBEsol and RPBE, in our DFT code, 2 runs (100 atoms): 35 to 36 s each on one H200."]}